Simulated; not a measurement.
{"formula": "Sc3P2Te", "space_group": "P6_3/mmc", "property": "electron–phonon coupling and superconductivity", "method": {"name": "Harmonic phonons and their coupling to the electrons by linear response in PBEsol, with spin–orbit coupling, and then the isotropic Eliashberg equations, with an assumed μ* of 0.13, the conventional value (arXiv:cond-mat/9604124), which we take at the phonons' root mean square energy", "program": "dft", "known_error": "In our tests on 11 heavy superconductors it gave 0.4 to 3.4 times the measured transition temperatures, and typically 0.8 times."}, "notes": ["The mesh of phonons stands for a supercell 11 Å wide. The electrons' smearing of 0.4 eV, with which the phonons were calculated, can hide a weak charge-density wave. For the sums over the Fermi surface, the phonons and their coupling were interpolated onto a much denser mesh.", "A transition temperature of zero means that none was found down to 0.1 K.", "It's in PBEsol since we don't run r²SCAN's linear response with spin–orbit coupling."], "caution": "Some of these results are doubtful; see the notes after them.", "structure": {"cell": {"a": 3.865, "c": 19.256}, "sites": [["Sc", "2a", 0, 0, 0], ["Sc", "4f", "1/3", "2/3", 0.1481], ["P", "4f", "1/3", "2/3", 0.5783], ["Te", "2b", 0, 0, 0.25]], "relaxed_in": "r²SCAN", "starting_structure": "a calculated one from the Alexandria database"}, "values": {"electron_phonon_coupling_lambda": 0.13, "lambda_by_the_element_that_moves": {"Sc": 0.07, "P": 0.04, "Te": 0.02}, "three_lowest_branches_share_of_lambda_percent": 5, "most_strongly_coupled_share_of_the_zone_that_gives_half_of_lambda_percent": 41, "superconducting_temperature_K": 0.0, "superconducting_temperature_at_other_mu_star_K": {"0.10": 0, "0.16": 0}, "superconducting_temperature_anisotropic_K": 0.0, "sommerfeld_coefficient_with_phonon_enhancement_mJ_per_K2_per_mol_of_formula_units": 4.3, "states_of_both_spins_at_fermi_level_per_eV_per_atom": 0.27, "plasma_energy_eV": 3.1, "root_mean_square_fermi_speed_1e6_m_per_s": 0.53, "coupling_weighted_logarithmic_mean_phonon_energy_meV": 26, "coupling_weighted_root_mean_square_phonon_energy_meV": 30, "lambda_times_mean_square_phonon_energy_meV2": 120, "phonon_energy_below_which_half_of_lambda_lies_meV": 27, "highest_phonon_energy_meV": 43}, "ground_state": {"method": "r²SCAN", "program": "dft", "energy_above_hull_meV_per_atom": 0, "magnetic_order": "none"}, "notes_on_the_results": {"notes": ["The values aren't for the structure given, but for the one to which it relaxes again in PBEsol without spin–orbit coupling, where its volume is 3.8% smaller.", "With an eighth of the points on the mesh for the Fermi surface, λ comes out within 1%. The full mesh's density of states is within 3% of the converged one. The phonons' own mesh wasn't refined. The phonons were calculated directly at none of the wavevectors that would double the primitive cell, so an instability there could be missed."]}, "run_times": {"this_property": ["PBEsol single point, 2 runs (12 atoms): 11 s (72 k-points) and 19 s (507 k-points) on 4 vCPUs (Intel Xeon).", "PBEsol relaxation (12 atoms, 200 k-points, 5 steps): 28 s on 4 vCPUs (Intel Xeon).", "PBEsol+SOC DFPT electron–phonon coupling with its ground state, Boltzmann resistivity and Eliashberg equations (12 atoms, 243 k-points, 9-point q-mesh, 4,608-point fine k- and q-mesh): 96 min on 60 vCPUs (Intel Xeon).", "Together these used 97 vCPU-hours."]}}